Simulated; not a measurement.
{"formula": "RhAsS", "space_group": "P2_13", "property": "piezoelectric response", "method": {"name": "r²SCAN, from the Berry phases and stresses of strained cells, the Born charges and the vibrations at Γ, at 0 K", "program": "dft", "known_error": "In our tests of r²SCAN on three crystals like wurtzite, d₃₃ was 2 to 20% from the measured one, and a soft crystal's coefficients, or those whose electrons' and atoms' parts largely cancel, can be much further off."}, "notes": ["The coefficients are the independent ones of one domain, in Voigt's notation, with x along a and y in the plane of a and b. e is for a held strain, and d for a free crystal. Both change sign in the inverted crystal.", "The remaining notes are on the crystal's structure and ground state.", "The gap in r²SCAN is typically 20 to 30% too narrow, by our tests."], "values": {"largest_longitudinal_e_C_per_m2": 0.15, "largest_longitudinal_d_pC_per_N": 0.9, "largest_shear_d_pC_per_N": 1.6, "size_of_hydrostatic_d_pC_per_N": 0.0, "largest_longitudinal_g_mV_m_per_N": 5.1, "largest_thickness_coupling_k2_percent": 0.0, "largest_shear_thickness_coupling_k2_percent": 0.1, "largest_clamped_film_e31f_C_per_m2": 0.16, "largest_harvesting_figure_GPa": 0.15, "e_C_per_m2": {"e14": -0.13}, "d_pC_per_N": {"d14": -1.6}, "elastic_constants_GPa": {"C11": 339, "C12": 64.3, "C44": 83.9}}, "structure": {"cell": {"a": 5.808}, "sites": [["Rh", "4a", 0.2526, 0.2526, 0.2526], ["As", "4a", 0.6347, 0.6347, 0.6347], ["S", "4a", 0.8628, 0.8628, 0.8628]], "relaxed_in": "r²SCAN", "starting_structure": "a calculated one from the Materials Project"}, "ground_state": {"method": "r²SCAN", "program": "dft", "energy_above_hull_meV_per_atom": 7, "magnetic_order": "none"}, "notes_on_the_results": {"notes": ["The longitudinal e is largest in size along [111], at −0.15 C/m². Of that, −0.03 comes from the electrons with the atoms held, and −0.12 from the atoms' shifts, to which the vibration at 275 cm⁻¹ (63% As, 27% Rh and 10% S, by kinetic energy) gives −0.19.", "A plate's most nearly longitudinal thickness vibration has a coupling k² of under 0.1%, however the plate is cut. A shear thickness vibration's k² is up to 0.1%, with the normal along (x, y, z) = (0.71, 0.00, 0.71). Its motion is along (x, y, z) = (0.00, 1.00, 0.00), with an e of 0.13 C/m² in size and a stiffness at zero field of 83.9 GPa. The static permittivity along that normal is 20.1.", "In a film that its substrate holds in the plane, the transverse coefficient e₃₁,f, which is the charge on its faces for a stretch in the plane, is up to 0.16 C/m² in size, with the film's normal along (x, y, z) = (0.39, 0.39, 0.84). With that normal, e₃₁,f is +0.16 C/m² for a stretch along (x, y, z) = (0.71, −0.71, 0.00), against +0.03 for one across that. Of the +0.16, +0.04 comes from the electrons with the atoms held, and +0.12 from the atoms' shifts, to which the vibration at 275 cm⁻¹ (63% As, 27% Rh and 10% S, by kinetic energy) gives +0.21. The harvesting figure e₃₁,f²/ε is up to 0.15 GPa, with the normal along (x, y, z) = (0.39, 0.39, 0.84), where the film's relative permittivity is 20.1.", "In size, the largest longitudinal d is 0.9 pC/N, along [111]. The largest voltage coefficient g of a plate with electrodes on its faces, which is d over the free crystal's permittivity, both along its normal, is 5.1 mV m/N, along [111]. The largest shear coefficient of any cut is 1.6 pC/N in size, with the field along [001], and the shear in the plane normal to the field. The crystal isn't polar, so an equal pressure on all sides gives no polarisation.", "The remaining notes are on the crystal's structure and ground state.", "The crystal lies 7 meV per atom above another structure of this formula, one built by analogy with a form of CoAsS, in space group Pca2_1."]}, "run_times": {"this_property": ["r²SCAN DFPT Γ-point phonons, permittivity and Born charges with their ground state (12 atoms, 5×5×5 k-mesh, further k-points of its own for the field's response): 47 s on 16 vCPUs (Intel Xeon).", "r²SCAN single point with Berry-phase polarisation, 3 runs (12 atoms, 6×6×6 k-mesh): 8 to 20 s each on 4 vCPUs (AMD EPYC), summing to 48 s.", "Together these used 16 vCPU-minutes."]}}